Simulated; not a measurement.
{"formula": "MnIn4SnS8", "space_group": "R3m", "property": "band gap", "method": {"name": "HSE06, without phonons or spin–orbit coupling", "program": "dft", "known_error": "In our tests HSE06 left no gap in two magnets that are measured to have one of about 1 eV or more."}, "notes": ["The calculation keeps the crystal's symmetry, so it could miss a gap that needs orbitals or charges to order, or atoms to pair.", "The remaining notes are on the crystal's structure and ground state.", "Without a U, r²SCAN can turn an insulating sulfide or selenide with moments into a metal, as r²SCAN did GaV₄S₈ in our tests, though most such metals had no gap in HSE06 either.", "r²SCAN can give a metal moments that are too large, or that the real one lacks, and can choose the wrong order."], "caution": "The crystal's structure or ground state is in some doubt; see the notes after the results.", "values": {"band_gap_eV": 0.0}, "structure": {"cell": {"a": 7.693, "c": 18.889}, "sites": [["Mn", "3a", 0, 0, 0], ["In", "3a", 0, 0, 0.3669], ["In", "9b", 0.1572, 0.8428, 0.8292], ["Sn", "3a", 0, 0, 0.5362], ["S", "3a", 0, 0, 0.2329], ["S", "3a", 0, 0, 0.7519], ["S", "9b", 0.1537, 0.8463, 0.0807], ["S", "9b", 0.1816, 0.8184, 0.5836]], "relaxed_in": "r²SCAN", "starting_structure": "a calculated one from the Alexandria database"}, "ground_state": {"method": "r²SCAN", "program": "dft", "energy_above_hull_meV_per_atom": 64, "band_gap_eV": 0.0, "band_gap_with_spin_orbit_eV": 0.0, "magnetic_order": "ferromagnetic"}, "notes_on_the_results": {"notes": ["Neither spin has a gap at the Fermi level in HSE06.", "The remaining notes are on the crystal's structure and ground state.", "The crystal's relaxation moved far from the starting structure."]}, "run_times": {"this_property": ["HSE06 single point (14 atoms, 4×4×4 k-mesh, spin-polarised): 2.5 min on 16 vCPUs (AMD EPYC).", "HSE06 single point (14 atoms, 4×4×4 k-mesh, spin-polarised): 86 s on 32 vCPUs (AMD EPYC).", "PBEsol+U single point, 2 runs (14 atoms, 2×2×2 k-mesh, spin-polarised): 8 s each on 4 vCPUs (AMD EPYC).", "PBEsol+U search for the lowest filling of the orbitals (14 atoms, 2×2×2 k-mesh, spin-polarised, light settings): 5 s on 4 vCPUs (AMD EPYC).", "Together these used 88 vCPU-minutes."]}}